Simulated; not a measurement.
{"formula": "TbCmV2O8", "space_group": "I-4m2", "property": "refractive index and optical absorption", "method": {"name": "r²SCAN by independent particles, moved to HSE06's gap, without excitons, local fields, phonons or spin–orbit coupling", "program": "our DFT code", "known_error": "We have no test on magnets or with 4f electrons held in the core, and in our tests on 54 other crystals with direct gaps over 1.2 eV, it missed the refractive index measured below the gap by 3% on average."}, "notes": ["Spin–orbit coupling, which is left out, narrows the band gap by an estimated 0.64 eV, and may move the onsets by as much.", "The onsets share the error of HSE06's gap. We have no test on such magnets, and in our tests on four magnetic dioxides of actinides HSE06 missed the measured gap by 0.3 eV on average.", "The remaining notes are on the crystal's structure and ground state.", "Nearly all the compounds of Cm from which the hull is built are copies of like elements' compounds, so a missing competing phase is likelier than usual.", "Tb is calculated as trivalent, with its 4f electrons held in the core, so their moment and levels are left out. Its PAW file is pslibrary's, regenerated with an added f projector that was set by agreement with VASP.", "Tb's filled 4f level can really lie above the anions' bands, and narrow the gap greatly.", "The gap in r²SCAN is usually too narrow, unless a real 4f level lies inside it.", "With spin–orbit coupling a gap in r²SCAN is usually too narrow, so it needn't be nearer the real one than the gap without.", "The ground state's values with spin–orbit coupling are our DFT code's without it, plus the changes that VASP finds in r²SCAN, since our DFT code can't add it with our PAW files that hold 4f electrons in the core.", "r²SCAN can choose the wrong magnetic order, or give one to a crystal that really has none."], "caution": "The crystal's structure or ground state is in some doubt; see the notes after the results.", "values": {"refractive_index_at_long_wavelengths": 2.04, "electronic_permittivity": 4.14, "refractive_index_at_589_nm": 2.09, "refractive_index_at_589_nm_by_polarisation": {"across c": 2.03, "along c": 2.19}, "birefringence_at_long_wavelengths": 0.151, "birefringence_at_589_nm": 0.162, "abbe_number": 29, "onset_of_direct_absorption_at_1_per_μm_eV": 4.37, "onset_above_band_gap_eV": 0.33, "onset_of_direct_absorption_at_10_per_μm_eV": 4.89, "direct_absorption_at_589_nm_per_μm": 0, "efficiency_of_an_ideal_solar_cell_0.5_μm_thick_by_direct_absorption_percent": 0.0}, "structure": {"cell": {"a": 7.23, "c": 6.349}, "sites": [["Tb", "2a", 0, 0, 0], ["Cm", "2c", 0, 0.5, 0.25], ["V", "2b", 0, 0, 0.5], ["V", "2d", 0, 0.5, 0.75], ["O", "8i", 0.1799, 0, 0.6742], ["O", "8i", 0.3155, 0, 0.0813]], "relaxed_in": "r²SCAN", "starting_structure": "a guess, made by putting other elements into another crystal's structure, with its cell estimated from like compounds, by learned potentials and a fit to DFT's volumes"}, "ground_state": {"method": "r²SCAN", "program": "our DFT code", "energy_above_hull_meV_per_atom": 4, "magnetic_order_without_4f_moments": "ferromagnetic", "kind_of_order_is_decided_in_this_method": false}, "notes_on_the_results": {"notes": ["Every transition is moved up by 1.55 eV, which makes the least direct gap 4.04 eV, as in HSE06. That is also its band gap.", "The transition across r²SCAN's least direct gap, at Γ, is weak: its Kane energy 2|p|²/m is 0.21 eV, as a mean over polarisations (0.31 across c and 0.00 along c). That is summed over the 2 transitions within about 0.03 eV of the lowest. The first transition at that point whose mean Kane energy is 1 eV or more lies 1.30 eV higher.", "Direct absorption that is under 1 per μm, but can still matter in a thick piece, begins at the least direct gap of 4.04 eV.", "The polarisations' onsets lie close together: their spread, from where one reaches 1 per μm to where all do, is 0.02 eV.", "Up to 11 eV, the mean ε₂, smoothed by 0.1 eV, has 5 peaks, of which the lowest in energy and the most prominent are 2.0 at 5.1 eV, 5.0 at 6.0 eV, 6.1 at 8.5 eV and 6.2 at 9.1 eV.", "In a magnet one shift for all transitions is crude, and those within an ion's own shell, which colour many such crystals, are missing. If p, d or f levels of Cm form a band edge, spin–orbit coupling mixes them, which can brighten a weak or forbidden transition, though not one that parity forbids. The 4f electrons of Tb are held in the core, so every transition from or to them is missing, and the real crystal can absorb light below these onsets. r²SCAN misplaces the f levels of Cm, so the transitions from or to them are unreliable.", "The remaining notes are on the crystal's structure and ground state.", "The magnetic order is undecided, since the lowest states are too close to rank with confidence.", "The gap depends on the order: in r²SCAN and on the same k-points, another state, with opposed spins and no net moment, has a gap that is 0.11 eV wider.", "The ground state's band edges weren't searched for again with spin–orbit coupling, so its gap with that may be too wide."]}, "run_times": {"this_property": ["Our DFT code, HSE06 single point with band energies (12 atoms, 45 k-points, bands at 5 k-points, spin-polarised): 2.9 min on 16 vCPUs (Intel Xeon).", "Our DFT code, r²SCAN single point with independent-particle optics, 2 runs (12 atoms, 256 k-points, spin-polarised): 2.2 min (1 k-point for the optics, 45 empty bands) and 11 min (64 empty bands, k·p interpolation between the k-points) on 4 vCPUs (Intel Xeon).", "Together these used 98 vCPU-minutes."]}}